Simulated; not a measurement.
{"material": "amorphous SiO₂/largely crystalline HfO₂ with an oxide layer of 50% B and 50% Lu", "family": "dipole layers between amorphous silica and largely crystalline hafnia", "design": {"dopant": "B", "codopant": "Lu", "share": 50}, "added_cations_1e14_per_cm2": {"B": 3.63, "Lu": 3.63}, "method": "Learned potentials made this structure. NEP89 quenched the two films, and PET-MAD relaxed them, and then, with every mass set to 25 u, melted the middle of the stack at 5000 K, held it at 3200 K for 4.5 ps, cooled it to 1400 K in 9 ps and then to 100 K, and relaxed it. r²SCAN at 500 eV (PAW, Γ point, dipole correction) then relaxed it for up to 12 steps, towards 0.12 eV/Å. Atoms tagged 0 stayed where the potentials put them, and those tagged 2 moved as one body. The undoped stacks' and crystalline oxides' values were calculated beforehand in the DFT code, with the same PAW files. A threshold shift is the vacuum step of a blank, which is the same stack with a layer of HfO₂, less this stack's.", "check_against_measurements": "This method missed its check: for six elements, differences between mean shifts were 0.32 V off, where 0.25 was allowed and predicting no change gives 0.44. That supports a large change's direction, and not its size. The other quantities are unchecked. No measured shift was compared for B. No measured shift was compared for Lu.", "limits": "There is no silicon channel, gate metal or fixed charge, and the layer was put at the interface by hand. The potentials have no explicit long-range electrostatics. PET-MAD's energies favour large dipoles more than r²SCAN's do, so it probably exaggerates differences between layers. The slab's free faces can set its gap. The melt's height is fixed by an assumed volume for each oxide, which the added thickness mostly repeats.", "note": "This is one small glass. Its step scatters from glass to glass by 0.6 to 1.2 V, depending on the layer, so only the mean of many is a prediction. A state's shares are as the DFT code divides it among the atoms, and another division would give other shares.", "zero_of_the_shifts": "The blank only adds HfO₂ to HfO₂, which should shift nothing, yet its vacuum step lies 0.26 ± 0.05 V from that of the stack with no layer, for an unknown cause. So the zero of these shifts is unsure by about that much, and those from the blank were mostly more negative than the measured ones. This layer's mean shift is negative from the blank and positive from the stack with no layer, so the calculation doesn't show which way it moves a threshold.", "threshold_shift_of_all_cells_V": {"mean": -0.141, "standard_error": 0.079, "cells": 125, "mean_from_the_stack_with_no_layer": 0.133}, "r2SCAN": {"vacuum_step_hafnia_less_silica_eV": -0.153, "slab_gap_eV": 4.125, "highest_filled_state_shares": {"O": 0.89, "Si": 0.0, "Hf": 0.03, "Lu": 0.07, "B": 0.01}, "lowest_empty_state_shares": {"O": 0.42, "Si": 0.0, "Hf": 0.58, "Lu": 0.0, "B": 0.0}, "threshold_shift_V": -0.731, "largest_force_left_eV_per_angstrom": 0.117, "dopants": {"B": {"effective_coordination_number": 2.89, "oxygen_bond_angstrom": 1.37, "share_of_its_oxygens_on_Si": 0.17, "share_of_its_oxygens_on_Hf": 0.67}, "Lu": {"effective_coordination_number": 5.19, "oxygen_bond_angstrom": 2.224, "share_of_its_oxygens_on_Si": 0.15, "share_of_its_oxygens_on_Hf": 0.7}}, "Si_O_Si_bridges": 46, "oxygens_on_one_Si": 4, "O_O_bonds": 0}, "structure_from_the_learned_potentials": {"cell_angstrom": [10.5, 10.5, 29.0], "elements": "O Si O O O O Si O O O Si O O Si O O Si Si Si O O Si O O O Si Si O Si O O O Si O O Si Si O O Si O Si O Si O O O O Si Si O O Si O O Si O O Si O O O O O O O Si O O O Si O O O Hf O O O O O Hf O O Hf O O Hf O O O Hf O O O Hf O O O Hf O Hf O O O O O O O O O O O Hf O O Hf Hf Hf O O Hf O O Hf Hf Hf Hf Hf Hf Hf O O O Hf Hf Hf O O O O O O Hf O O O O O O Lu Lu B B Lu B Lu O O O O B O O O", "tags": "01001000101100110111010010110011010010011000100000010010000101110110111111221222111211221221211221211122211212222211212222212122211111112111121211111111111111111111", "positions_angstrom": [[7.891, 5.193, 6.417], [9.338, 1.888, 10.445], [6.822, 0.282, 8.146], [1.609, 0.13, 8.097], [1.674, 1.547, 10.44], [0.536, 1.276, 5.975], [8.693, 3.921, 7.081], [8.406, 7.182, 8.118], [2.296, 9.27, 10.713], [0.491, 7.145, 8.01], [9.05, 4.641, 10.181], [7.815, 1.892, 9.927], [2.058, 3.404, 5.467], [9.74, 7.282, 9.056], [9.738, 6.083, 10.157], [6.704, 8.72, 10.164], [4.563, 2.6, 8.355], [0.875, 8.601, 11.243], [3.693, 3.914, 10.857], [7.648, 4.739, 10.972], [5.439, 8.671, 7.85], [9.518, 10.395, 12.891], [3.94, 5.146, 5.328], [1.858, 6.798, 5.737], [3.146, 5.182, 9.997], [4.308, 0.776, 6.026], [6.164, 5.276, 10.899], [0.348, 9.577, 12.44], [6.03, 9.64, 9.0], [7.02, 7.79, 5.944], [4.697, 8.938, 12.058], [3.426, 0.729, 12.081], [7.302, 1.797, 8.412], [10.247, 8.516, 10.033], [4.41, 7.724, 5.582], [0.564, 7.515, 6.414], [5.507, 7.964, 10.983], [9.622, 7.086, 5.786], [4.414, 2.258, 5.278], [2.2, 1.817, 11.961], [9.316, 0.952, 11.702], [1.221, 1.483, 8.899], [6.127, 2.892, 8.453], [3.434, 6.524, 6.064], [9.524, 5.024, 17.065], [3.928, 3.719, 7.401], [5.436, 10.142, 5.669], [4.317, 1.161, 7.618], [8.194, 6.815, 6.537], [3.628, 3.622, 5.812], [8.135, 2.38, 7.128], [1.181, 7.29, 12.112], [0.884, 2.815, 6.396], [3.536, 6.479, 7.674], [10.108, 1.382, 9.115], [1.424, 10.497, 6.475], [8.848, 4.271, 8.641], [2.868, 0.084, 5.739], [5.616, 8.594, 6.233], [9.836, 3.396, 10.854], [0.703, 9.109, 6.156], [6.089, 6.689, 11.767], [2.719, 3.353, 11.99], [4.739, 10.27, 9.874], [10.112, 3.799, 6.307], [3.93, 2.686, 9.816], [4.107, 6.186, 9.146], [1.507, 2.741, 7.912], [5.639, 5.574, 9.362], [0.688, 5.984, 15.12], [3.701, 9.97, 11.105], [4.276, 7.556, 10.006], [6.119, 9.072, 15.44], [1.402, 1.824, 18.83], [10.112, 0.586, 22.193], [8.365, 9.97, 21.906], [3.085, 5.957, 20.117], [6.613, 9.648, 23.718], [8.363, 7.247, 21.714], [8.36, 1.997, 21.706], [1.378, 7.528, 14.12], [3.377, 4.649, 15.48], [5.173, 6.031, 14.97], [4.862, 8.501, 23.295], [8.314, 9.814, 18.41], [4.464, 4.299, 18.27], [1.361, 8.503, 23.298], [1.361, 4.724, 21.908], [10.226, 5.57, 20.098], [4.861, 9.971, 21.903], [8.361, 3.248, 23.292], [8.655, 7.02, 18.473], [8.362, 4.722, 21.906], [5.105, 4.275, 11.576], [8.524, 8.427, 19.784], [3.113, 1.956, 23.662], [3.116, 7.207, 23.671], [6.365, 2.939, 15.995], [6.612, 5.836, 22.197], [3.199, 0.362, 20.141], [0.796, 3.532, 19.821], [7.931, 1.27, 16.902], [4.859, 4.723, 21.907], [6.608, 7.208, 23.666], [6.611, 1.956, 23.66], [8.239, 9.567, 13.317], [10.49, 8.496, 15.167], [4.858, 7.248, 21.711], [4.654, 9.748, 17.724], [4.859, 1.997, 21.706], [10.108, 1.954, 23.665], [1.361, 9.972, 21.905], [3.111, 0.586, 22.191], [1.358, 7.25, 21.716], [1.847, 10.454, 17.561], [8.327, 4.914, 18.686], [8.363, 8.5, 23.297], [5.263, 4.5, 16.511], [3.11, 9.649, 23.718], [1.358, 1.999, 21.708], [4.86, 3.248, 23.292], [10.113, 9.647, 23.722], [10.109, 7.205, 23.674], [1.34, 10.205, 19.568], [10.111, 5.838, 22.2], [9.927, 6.953, 16.493], [1.36, 3.25, 23.294], [6.613, 0.585, 22.19], [3.11, 5.838, 22.199], [8.285, 1.278, 19.049], [2.28, 2.214, 16.636], [2.634, 8.54, 19.311], [6.738, 5.53, 20.068], [3.012, 8.632, 17.236], [4.934, 5.912, 19.234], [1.342, 6.795, 19.44], [6.611, 4.396, 23.72], [7.273, 3.057, 18.196], [6.269, 8.298, 19.505], [1.461, 4.676, 18.438], [9.99, 0.565, 20.087], [10.111, 4.395, 23.722], [4.98, 9.887, 19.625], [3.11, 4.396, 23.722], [2.963, 8.533, 15.173], [6.552, 0.617, 19.987], [1.22, 7.378, 17.501], [9.45, 3.161, 19.303], [9.829, 0.772, 14.267], [1.272, 4.108, 16.238], [4.835, 8.075, 14.205], [0.24, 1.852, 14.182], [3.84, 5.657, 14.673], [8.239, 9.789, 15.405], [1.903, 1.402, 17.572], [6.456, 7.934, 17.276], [8.202, 7.792, 16.07], [3.201, 6.407, 13.758], [0.18, 2.894, 14.958], [1.163, 1.665, 13.138], [7.191, 2.425, 16.939], [6.572, 5.696, 17.489], [4.346, 7.103, 17.622], [0.058, 8.504, 19.783]]}, "structure_after_r2SCAN": {"cell_angstrom": [10.5, 10.5, 29.0], "elements": "O Si O O O O Si O O O Si O O Si O O Si Si Si O O Si O O O Si Si O Si O O O Si O O Si Si O O Si O Si O Si O O O O Si Si O O Si O O Si O O Si O O O O O O O Si O O O Si O O O Hf O O O O O Hf O O Hf O O Hf O O O Hf O O O Hf O O O Hf O Hf O O O O O O O O O O O Hf O O Hf Hf Hf O O Hf O O Hf Hf Hf Hf Hf Hf Hf O O O Hf Hf Hf O O O O O O Hf O O O O O O Lu Lu B B Lu B Lu O O O O B O O O", "tags": "01001000101100110111010010110011010010011000100000010010000101110110111111221222111211221221211221211122211212222211212222212122211111112111121211111111111111111111", "positions_angstrom": [[7.891, 5.193, 6.417], [9.328, 1.879, 10.476], [6.822, 0.282, 8.146], [1.609, 0.13, 8.097], [1.698, 1.551, 10.428], [0.536, 1.276, 5.975], [8.693, 3.921, 7.081], [8.406, 7.182, 8.118], [2.37, 9.258, 10.635], [0.491, 7.145, 8.01], [9.069, 4.634, 10.182], [7.82, 1.911, 9.917], [2.058, 3.404, 5.467], [9.74, 7.282, 9.056], [9.757, 6.076, 10.148], [6.725, 8.693, 10.128], [4.563, 2.6, 8.355], [0.952, 8.593, 11.171], [3.702, 3.897, 10.875], [7.666, 4.747, 10.967], [5.439, 8.671, 7.85], [9.544, 10.29, 12.798], [3.94, 5.146, 5.328], [1.858, 6.798, 5.737], [3.156, 5.161, 10.001], [4.308, 0.776, 6.026], [6.176, 5.252, 10.896], [0.41, 9.653, 12.24], [6.03, 9.64, 9.0], [7.02, 7.79, 5.944], [4.732, 8.904, 12.036], [3.448, 0.712, 12.075], [7.302, 1.797, 8.412], [10.272, 8.511, 10.0], [4.41, 7.724, 5.582], [0.564, 7.515, 6.414], [5.521, 7.951, 10.943], [9.622, 7.086, 5.786], [4.414, 2.258, 5.278], [2.21, 1.781, 11.962], [9.211, 0.981, 11.763], [1.221, 1.483, 8.899], [6.127, 2.892, 8.453], [3.434, 6.524, 6.064], [9.871, 4.602, 16.967], [3.928, 3.719, 7.401], [5.436, 10.142, 5.669], [4.317, 1.161, 7.618], [8.194, 6.815, 6.537], [3.628, 3.622, 5.812], [8.135, 2.38, 7.128], [1.299, 7.276, 12.014], [0.884, 2.815, 6.396], [3.536, 6.479, 7.674], [10.112, 1.362, 9.15], [1.424, 10.497, 6.475], [8.848, 4.271, 8.641], [2.868, 0.084, 5.739], [5.616, 8.594, 6.233], [9.85, 3.389, 10.853], [0.703, 9.109, 6.156], [6.094, 6.683, 11.763], [2.728, 3.32, 11.998], [4.776, 10.282, 9.881], [10.112, 3.799, 6.307], [3.942, 2.684, 9.815], [4.111, 6.16, 9.143], [1.507, 2.741, 7.912], [5.648, 5.557, 9.359], [0.932, 5.542, 14.931], [3.742, 9.958, 11.114], [4.292, 7.535, 9.98], [6.384, 8.632, 15.333], [1.663, 1.278, 18.651], [10.398, 0.026, 22.008], [8.65, 9.41, 21.721], [3.38, 5.431, 19.944], [6.898, 9.088, 23.533], [8.649, 6.687, 21.529], [8.646, 1.437, 21.522], [1.682, 7.101, 13.996], [3.639, 4.251, 15.308], [5.445, 5.616, 14.765], [5.147, 7.941, 23.11], [8.579, 9.303, 18.138], [4.783, 3.829, 18.091], [1.647, 7.942, 23.114], [1.647, 4.164, 21.724], [10.499, 5.032, 19.913], [5.147, 9.411, 21.719], [8.647, 2.688, 23.108], [8.914, 6.577, 18.322], [8.648, 4.162, 21.722], [5.13, 4.244, 11.569], [8.829, 8.002, 19.619], [3.399, 1.395, 23.477], [3.402, 6.647, 23.486], [6.636, 2.523, 15.836], [6.898, 5.276, 22.013], [3.478, -0.168, 19.964], [1.096, 2.972, 19.659], [8.146, 0.806, 16.727], [5.145, 4.163, 21.722], [6.894, 6.648, 23.481], [6.897, 1.396, 23.476], [8.352, 9.333, 13.194], [10.846, 8.092, 15.04], [5.144, 6.688, 21.526], [4.929, 9.246, 17.573], [5.145, 1.437, 21.522], [10.394, 1.394, 23.48], [1.647, 9.412, 21.721], [3.397, 0.026, 22.007], [1.644, 6.69, 21.531], [2.127, 9.925, 17.374], [8.648, 4.445, 18.545], [8.649, 7.94, 23.112], [5.547, 4.097, 16.338], [3.396, 9.088, 23.534], [1.644, 1.439, 21.524], [5.146, 2.688, 23.108], [10.399, 9.087, 23.537], [10.395, 6.645, 23.49], [1.628, 9.664, 19.39], [10.397, 5.278, 22.016], [10.21, 6.515, 16.321], [1.646, 2.69, 23.11], [6.899, 0.025, 22.006], [3.396, 5.278, 22.014], [8.56, 0.791, 18.853], [2.425, 1.701, 16.413], [2.923, 8.009, 19.144], [7.032, 5.004, 19.896], [3.311, 8.118, 17.077], [5.234, 5.431, 19.087], [1.634, 6.255, 19.265], [6.897, 3.836, 23.535], [7.584, 2.593, 18.039], [6.553, 7.792, 19.356], [1.784, 4.14, 18.309], [10.229, -0.024, 19.887], [10.397, 3.835, 23.538], [5.264, 9.375, 19.459], [3.395, 3.836, 23.537], [3.288, 8.05, 15.031], [6.868, 0.084, 19.805], [1.532, 6.853, 17.331], [9.752, 2.629, 19.142], [9.914, 0.511, 14.237], [1.55, 3.71, 16.141], [5.162, 7.67, 14.033], [0.271, 1.63, 14.202], [4.112, 5.238, 14.474], [8.459, 9.396, 15.322], [2.126, 0.875, 17.371], [6.795, 7.442, 17.14], [8.502, 7.344, 15.858], [3.467, 5.962, 13.531], [0.18, 2.601, 15.057], [1.162, 1.611, 13.117], [7.449, 1.989, 16.777], [6.9, 5.228, 17.308], [4.66, 6.594, 17.452], [0.357, 7.962, 19.601]]}, "run_times": ["melt and quench of 2 cells with the learned potential PET-MAD, 64 runs (164 atoms): 3,859 to 5,714 s each on 4 vCPUs (AMD EPYC, Intel Xeon).", "r²SCAN relaxation, 127 runs (164 atoms): 118 to 786 s each on 16 vCPUs (AMD EPYC, Intel Xeon).", "HSE06 single point, 4 runs (164 atoms): 453 to 815 s each on 16 vCPUs (AMD EPYC, Intel Xeon)."]}